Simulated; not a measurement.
{"formula": "CaPdGe", "space_group": "Imm2", "property": "relaxed structure and formation energy", "method": {"name": "r²SCAN", "program": "dft", "known_error": "On alloys and other crystals with few anions or none in our tests, it missed measured formation enthalpies by 0.05 eV per atom and volumes by 1.5% on average. Its competing phases and elements may have used any of our builds. Put on one zero, their energies agreed within 0.13 meV per atom in nine of ten, but about one magnetic run in fifty ended in another state."}, "notes": ["A learned potential took the relaxation's first steps, and DFT finished it. No distortion of lower symmetry was looked for, except any that an order of spins or orbitals brings, so the crystal may be unstable against one.", "The hull is built from a list of measured and predicted phases of these elements, in the same method. Most of those were relaxed by a learned potential and then loosely by DFT, which in a few left the potential's cell as it was.", "In our tests the cohesive energies of 22 transition metals missed by 0.4 eV per atom on average, and a compound carries its elements' errors in proportion.", "The states at the Fermi level are averaged over about 0.1 eV.", "A label such as Ca1 counts that element's sites, in the structure's order.", "The formation energy is relative to fcc Ca, fcc Pd (ferromagnetic in r²SCAN, unlike the real metal; the moments lower that metal by about 10 meV per Pd atom) and diamond Ge."], "structure": {"cell": {"a": 4.395, "b": 7.19, "c": 7.539}, "sites": [["Ca", "2a", 0, 0, 0], ["Ca", "2b", 0, 0.5, 0.0976], ["Pd", "4d", 0, 0.2063, 0.3873], ["Ge", "4d", 0, 0.314, 0.7154]], "relaxed_in": "r²SCAN", "before_relaxation": {"source": "a calculated one from the Open Quantum Materials Database", "space_group": "Imm2", "cell": {"a": 4.433, "b": 7.247, "c": 7.588}, "sites": [["Ca", "2a", 0, 0, 0], ["Ca", "2b", 0, 0.5, 0.0978], ["Pd", "4d", 0, 0.2059, 0.3872], ["Ge", "4d", 0, 0.3135, 0.715]]}}, "values": {"formation_energy_eV_per_atom": -0.832, "energy_above_hull_meV_per_atom": 0, "cohesive_energy_eV_per_atom": 4.19, "band_gap_eV": 0.0, "states_at_fermi_level_per_eV_per_atom": 0.4, "unenhanced_sommerfeld_coefficient_mJ_per_K2_per_mol_of_atoms": 0.93, "density_g_per_cm3": 6.11, "volume_Å3_per_atom": 19.85, "magnetic_order": "none", "dimensions_of_bonding": 3, "is_polar": true, "nearest_neighbours_Å": {"Pd–Ge": 2.56, "Ca–Ge": 3.04, "Ca–Pd": 3.04}, "neighbours": {"Ca1": "6 Ge (4 at 3.04 and 2 at 3.11 Å), 6 Pd (4 at 3.16 and 2 at 3.27 Å) and 4 Ca (2 at 3.67 and 2 at 3.75 Å)", "Ca2": "6 Pd (2 at 3.04 and 4 at 3.09 Å), 6 Ge (2 at 3.18 and 4 at 3.27 Å) and 4 Ca (2 at 3.67 and 2 at 3.75 Å)", "Pd": "3 Ge (2 at 2.56 and 1 at 2.59 Å), 1 Pd at 2.97 Å and 6 Ca at 3.04 to 3.27 Å", "Ge": "3 Pd (2 at 2.56 and 1 at 2.59 Å), 1 Ge at 2.67 Å and 6 Ca at 3.04 to 3.27 Å"}, "lowest_mixture_of_other_formulas": [{"formula": "Ca5Pd6Ge6", "space_group": "Im-3m", "share_of_atoms": 0.567, "formation_energy_eV_per_atom": -0.825, "structure_is_from": "the Materials Project"}, {"formula": "Ca4Pd4Ge3", "space_group": "C2/c", "share_of_atoms": 0.367, "formation_energy_eV_per_atom": -0.847, "structure_is_by_analogy": true}, {"formula": "CaGe", "space_group": "Cmcm", "share_of_atoms": 0.067, "formation_energy_eV_per_atom": -0.757, "structure_is_from": "the Materials Project"}], "energy_above_that_mixture_meV_per_atom": -3}, "notes_on_the_results": {"notes": ["Another structure of this formula, one built by analogy with a form of CaPdSi, in space group P2_1/c, lies 15 meV per atom above the crystal.", "The relaxed crystal is itself among the listed phases, one from OQMD.", "No lower state came from starting with parallel spins."]}, "run_times": {"relaxation_and_ground_state": ["The learned potential PET-MAD, first guess at the structure, which DFT may not use (6 atoms): 15 s on 4 vCPUs (AMD EPYC).", "r²SCAN single point, 5 runs (6 atoms): from 9 s (75 k-points, spin-polarised) to 22 s (768 k-points) on 4 vCPUs (AMD EPYC), summing to 73 s.", "r²SCAN relaxation (6 atoms, 320 k-points, 5 steps): 18 s on 4 vCPUs (AMD EPYC).", "r²SCAN single point with band energies (6 atoms, 360 k-points, bands at 317 k-points): 13 s on 16 vCPUs (AMD EPYC).", "Together these used 11 vCPU-minutes."]}}